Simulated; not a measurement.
{"formula": "GdCoOsSi2", "space_group": "I-4m2", "property": "Mössbauer parameters", "of": {"nucleus": "189Os"}, "method": {"name": "r²SCAN", "program": "dft", "known_error": "These runs use the DFT code's usual PAW data, as the ground state did."}, "notes": ["The parameters are for atoms at rest. Velocities are for the γ ray of 36.2 keV. The coupling is eQVzz, for the ground level's tabulated quadrupole moment Q of +860 mb (Stone, IAEA, INDC(NDS)-0833, 2021).", "The hyperfine field rests on the calculated magnetic order, leaves out its orbital and dipolar parts, which can be as large, and isn't given as a value. It has hardly been tested at this nucleus, and may be several times off.", "The isomer shift is against a source of ¹⁸⁹Ir, from the density at the nucleus by a straight line that is fitted to the measured shifts of 5 sites. So few sites, none of them in an alloy, make the known error itself unsure, and three of them are complex ions, which we calculated in salts of our own choice. We haven't compared this nucleus's calculated couplings with measured ones.", "Spin–orbit coupling is left out, which can move the gradients at and beside Gd and Os. In our tests it moved some heavy elements' by next to nothing, and Bi's in Bi₂Se₃ by over half.", "The gradients are those of the magnetic state, whose order, uneven filling of the orbitals or slight distortion can give a site a gradient or an asymmetry that the structure's symmetry forbids.", "The remaining notes are on the crystal's structure and ground state.", "r²SCAN can choose the wrong magnetic order in a metal."], "caution": "The crystal's structure or ground state is in some doubt; see the notes after the results.", "values": {"sites": {"Os": {"isomer_shift_mm_per_s": -0.31, "quadrupole_coupling_mm_per_s": 3.47, "Vzz_1e21_V_per_m2": 4.88, "asymmetry": 0.01, "Vzz_axis": "along c", "contact_hyperfine_field_T": null}}}, "structure": {"cell": {"a": 4.025, "c": 9.791}, "sites": [["Gd", "2a", 0, 0, 0], ["Co", "2c", 0, 0.5, 0.25], ["Os", "2d", 0, 0.5, 0.75], ["Si", "4e", 0, 0, 0.3706]], "relaxed_in": "r²SCAN", "starting_structure": "a calculated one from the Open Quantum Materials Database"}, "ground_state": {"method": "r²SCAN", "program": "dft", "energy_above_hull_meV_per_atom": 0, "magnetic_order": "antiferromagnetic", "kind_of_order_is_decided_in_this_method": false}, "notes_on_the_results": {"notes": ["At Os the calculation gives a contact hyperfine field of size 6.2 T.", "By Löwdin's projections in the DFT code, Os's d orbitals hold 7.28 electrons, and dxy + dx²−y² − (dxz + dyz)/2 − dz² is −0.10, with z along the axis of Vzz. These counts move charge from anions to cations, so they compare only between sites with like neighbours, and to about 0.03 electron. A positive imbalance makes Vzz more positive, but uneven p orbitals, which aren't counted, often outweigh it.", "The remaining notes are on the crystal's structure and ground state.", "The magnetic order is undecided, since the lowest states are too close to rank with confidence."]}, "run_times": {"this_property": ["r²SCAN single point with electric field gradients (10 atoms, 2,800 k-points, spin-polarised): 2.9 min on 16 vCPUs (Intel Xeon).", "r²SCAN single point with electric field gradients on a coarser k-mesh as a check (10 atoms, 1,152 k-points, spin-polarised): 78 s on 16 vCPUs (Intel Xeon).", "r²SCAN single point (10 atoms, 576 k-points, spin-polarised): 74 s on 16 vCPUs (AMD EPYC).", "Together these used 87 vCPU-minutes."]}}